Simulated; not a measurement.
{"series": "MoO((CH3)3CN)* → MoO* + (CH3)3CN*, on the clean faces of conductors", "what_changes": "the face", "about": "These values are gathered from the members' own records, and the series may have further members that aren't given here. A pair of members is compared in the methods that have both. The methods disagree on it if two put it in opposite orders, each by more than any stated margin, and it's otherwise too close to tell if one is within that margin. Signs are counted likewise. A percentage is null where the mean size is within the margin. Agreement between methods doesn't show that they're right.", "quantities": [{"quantity": "the reaction's energy, in eV", "methods_and_checks": ["Plane-wave PAW DFT. rev-vdW-DF2 made the structures and vibrations, from starts that learned potentials proposed, and r²SCAN+rVV10, optB88-vdW and RPBE are single points on those structures. optB88-vdW is close kin to rev-vdW-DF2, so their agreement shows little, and RPBE has no dispersion, so it binds large fragments too weakly. A star marks what is adsorbed. Each fragment is alone in its cell on a clean face, where a film that grows is crowded and rough. Energies are electronic, with no zero-point energy unless they say so. Against 9 binding energies of H, O and small molecules on Ru, Rh and Ir, derived from measurements, the mean absolute error was 0.33 eV (29% of the mean size) in rev-vdW-DF2, 0.49 (43%) in r²SCAN+rVV10, 0.33 (29%) in optB88-vdW and 0.29 (25%) in RPBE. In rev-vdW-DF2, all of them were too strong. RPBE's error is mostly that of NH₃ and two alkanes, which it binds too weakly or not at all. In rev-vdW-DF2, 7 differences between them of over 0.2 eV (0.61 on average) were 25% off, and 100% had the right sign. So rev-vdW-DF2 missed our pass mark (0.2 eV and 25%, with differences under 50% off and 85% right in sign). Trends between faces are barely tested. No measured case had a halogen, a precursor or a large ligand, or was on Mo or a compound. In all 26 whole reactions that were checked against tabulated enthalpies (of metal halides, carbonyls and RuO₄), all four methods put the way from the gaseous precursor to the film too far uphill, by a mean 1.6 to 1.9 eV a molecule (47% to 57% of the mean size). Their spread doesn't show this error, and how it's shared among the steps is unknown."], "members": [{"member": "Mo(110)", "note": "MoO((CH3)3CN)* has a ligand that touches its Mo only by another atom than the usual N, which is 3.47 Å away.", "rev-vdW-DF2": 0.25, "r²SCAN+rVV10": 0.27, "optB88-vdW": 0.21, "RPBE": 0.08}, {"member": "Mo(111)", "rev-vdW-DF2": 0.72, "r²SCAN+rVV10": 0.81, "optB88-vdW": 0.75, "RPBE": 0.73}, {"member": "Mo(321)", "rev-vdW-DF2": 0.03, "r²SCAN+rVV10": 0.04, "optB88-vdW": 0.0, "RPBE": -0.21}], "agreement": {"margin": 0.05, "all methods but RPBE": {"on_each_member's_sign": {"agree": 2, "disagree": 0, "too_close_to_tell": 1}, "on_each_pair's_order": {"agree": 3, "disagree": 0}}, "all methods": {"on_each_member's_sign": {"agree": 2, "disagree": 0, "too_close_to_tell": 1}, "on_each_pair's_order": {"agree": 3, "disagree": 0}}, "r²SCAN+rVV10 against rev-vdW-DF2": {"on_each_member's_sign": {"agree": 2, "disagree": 0, "too_close_to_tell": 1}, "on_each_pair's_order": {"agree": 3, "disagree": 0}, "mean_difference": 0.04, "mean_absolute_difference_as_percent_of_the_mean_size": 12.0, "mean_absolute_difference_in_changes_between_members_as_percent_of_their_mean_size": 11.6}, "optB88-vdW against rev-vdW-DF2": {"on_each_member's_sign": {"agree": 2, "disagree": 0, "too_close_to_tell": 1}, "on_each_pair's_order": {"agree": 3, "disagree": 0}, "mean_difference": -0.0133, "mean_absolute_difference_as_percent_of_the_mean_size": 10.0, "mean_absolute_difference_in_changes_between_members_as_percent_of_their_mean_size": 10.1}, "RPBE against rev-vdW-DF2": {"on_each_member's_sign": {"agree": 2, "disagree": 0, "too_close_to_tell": 1}, "on_each_pair's_order": {"agree": 3, "disagree": 0}, "mean_difference": -0.133, "mean_absolute_difference_as_percent_of_the_mean_size": 42.0, "mean_absolute_difference_in_changes_between_members_as_percent_of_their_mean_size": 36.2}}}, {"quantity": "the barrier, as the rise from the reactants to the highest of them, the top and the products, in eV", "methods_and_checks": ["Plane-wave PAW DFT. rev-vdW-DF2 made the structures and vibrations, from starts that learned potentials proposed, and r²SCAN+rVV10, optB88-vdW and RPBE are single points on those structures. optB88-vdW is close kin to rev-vdW-DF2, so their agreement shows little, and RPBE has no dispersion, so it binds large fragments too weakly. A star marks what is adsorbed. Each fragment is alone in its cell on a clean face, where a film that grows is crowded and rough. Energies are electronic, with no zero-point energy unless they say so. Against 15 barriers of small molecules on Ru, Rh, Ir and NiAl, derived from measurements (three are those of functionals that match molecular beams, one of them RPBE), the mean absolute error was 0.41 eV (46% of the mean size) in rev-vdW-DF2, 0.50 (55%) in r²SCAN+rVV10, 0.35 (39%) in optB88-vdW and 0.16 (18%) in RPBE. On average rev-vdW-DF2 put the 7 from the gas 0.56 eV (77%) too low, the 5 splittings on the surface 0.29 eV (31%) too low and the 3 recombinations 0.28 eV (22%) too high. In rev-vdW-DF2, 29 differences between them of over 0.2 eV (0.87 on average) were 58% off, and 86% had the right sign. So rev-vdW-DF2 missed our pass mark (0.2 eV and 25%, with differences under 50% off and 85% right in sign). RPBE met it. Trends between faces are barely tested. No measured case had a halogen, a precursor or a large ligand, or was on Mo or a silicide. In all 26 whole reactions that were checked against tabulated enthalpies (of metal halides, carbonyls and RuO₄), all four methods put the way from the gaseous precursor to the film too far uphill, by a mean 1.6 to 1.9 eV a molecule (47% to 57% of the mean size). Their spread doesn't show this error, and how it's shared among the steps is unknown."], "members": [{"member": "Mo(110)", "note": "On the lowest proposed path DFT found no saddle, and its products relaxed straight back to the reactants. The path may rise further, so the barrier is a lower bound for it. MoO((CH3)3CN)* has a ligand that touches its Mo only by another atom than the usual N, which is 3.47 Å away.", "rev-vdW-DF2": 0.39, "r²SCAN+rVV10": 0.42, "optB88-vdW": 0.36, "RPBE": 0.33}, {"member": "Mo(111)", "rev-vdW-DF2": 1.2, "r²SCAN+rVV10": 1.31, "optB88-vdW": 1.18, "RPBE": 1.15}, {"member": "Mo(321)", "rev-vdW-DF2": 0.79, "r²SCAN+rVV10": 0.85, "optB88-vdW": 0.74, "RPBE": 0.64}], "agreement": {"margin": 0.05, "all methods but RPBE": {"on_each_member's_sign": {"agree": 3, "disagree": 0}, "on_each_pair's_order": {"agree": 3, "disagree": 0}}, "all methods": {"on_each_member's_sign": {"agree": 3, "disagree": 0}, "on_each_pair's_order": {"agree": 3, "disagree": 0}}, "r²SCAN+rVV10 against rev-vdW-DF2": {"on_each_member's_sign": {"agree": 3, "disagree": 0}, "on_each_pair's_order": {"agree": 3, "disagree": 0}, "mean_difference": 0.0667, "mean_absolute_difference_as_percent_of_the_mean_size": 8.4, "mean_absolute_difference_in_changes_between_members_as_percent_of_their_mean_size": 9.9}, "optB88-vdW against rev-vdW-DF2": {"on_each_member's_sign": {"agree": 3, "disagree": 0}, "on_each_pair's_order": {"agree": 3, "disagree": 0}, "mean_difference": -0.0333, "mean_absolute_difference_as_percent_of_the_mean_size": 4.2, "mean_absolute_difference_in_changes_between_members_as_percent_of_their_mean_size": 3.7}, "RPBE against rev-vdW-DF2": {"on_each_member's_sign": {"agree": 3, "disagree": 0}, "on_each_pair's_order": {"agree": 3, "disagree": 0}, "mean_difference": -0.0867, "mean_absolute_difference_as_percent_of_the_mean_size": 10.9, "mean_absolute_difference_in_changes_between_members_as_percent_of_their_mean_size": 12.3}}}]}